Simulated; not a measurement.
{"material": "amorphous SiO₂/largely crystalline HfO₂ with an oxide layer of 75% Zr and 25% Ga", "family": "dipole layers between amorphous silica and largely crystalline hafnia", "design": {"dopant": "Ga", "codopant": "Zr", "share": 75}, "added_cations_1e14_per_cm2": {"Ga": 1.81, "Zr": 5.44}, "method": "Learned potentials made this structure. NEP89 quenched the two films, and PET-MAD relaxed them, and then, with every mass set to 25 u, melted the middle of the stack at 5000 K, held it at 3200 K for 4.5 ps, cooled it to 1400 K in 9 ps and then to 100 K, and relaxed it. r²SCAN at 500 eV (PAW, Γ point, dipole correction) then relaxed it for up to 12 steps, towards 0.12 eV/Å. Atoms tagged 0 stayed where the potentials put them, and those tagged 2 moved as one body. The undoped stacks' and crystalline oxides' values were calculated beforehand in the DFT code, with the same PAW files. A threshold shift is the vacuum step of a blank, which is the same stack with a layer of HfO₂, less this stack's.", "check_against_measurements": "This method missed its check: for six elements, differences between mean shifts were 0.32 V off, where 0.25 was allowed and predicting no change gives 0.44. That supports a large change's direction, and not its size. The other quantities are unchecked. No measured shift was compared for Ga. No measured shift was compared for Zr.", "limits": "There is no silicon channel, gate metal or fixed charge, and the layer was put at the interface by hand. The potentials have no explicit long-range electrostatics. PET-MAD's energies favour large dipoles more than r²SCAN's do, so it probably exaggerates differences between layers. The slab's free faces can set its gap. The melt's height is fixed by an assumed volume for each oxide, which the added thickness mostly repeats.", "note": "This is one small glass. Its step scatters from glass to glass by 0.6 to 1.2 V, depending on the layer, so only the mean of many is a prediction. A state's shares are as the DFT code divides it among the atoms, and another division would give other shares.", "zero_of_the_shifts": "The blank only adds HfO₂ to HfO₂, which should shift nothing, yet its vacuum step lies 0.26 ± 0.05 V from that of the stack with no layer, for an unknown cause. So the zero of these shifts is unsure by about that much, and those from the blank were mostly more negative than the measured ones. This layer's mean shift is negative from the blank and positive from the stack with no layer, so the calculation doesn't show which way it moves a threshold.", "threshold_shift_of_all_cells_V": {"mean": -0.152, "standard_error": 0.068, "cells": 128, "mean_from_the_stack_with_no_layer": 0.113}, "r2SCAN": {"vacuum_step_hafnia_less_silica_eV": -1.447, "slab_gap_eV": 3.818, "highest_filled_state_shares": {"O": 0.95, "Si": 0.0, "Hf": 0.04, "Zr": 0.01, "Ga": 0.0}, "lowest_empty_state_shares": {"O": 0.36, "Si": 0.0, "Hf": 0.13, "Zr": 0.49, "Ga": 0.02}, "threshold_shift_V": 0.356, "largest_force_left_eV_per_angstrom": 0.112, "dopants": {"Ga": {"effective_coordination_number": 4.48, "oxygen_bond_angstrom": 1.897, "share_of_its_oxygens_on_Si": 0.3, "share_of_its_oxygens_on_Hf": 0.7}, "Zr": {"effective_coordination_number": 4.93, "oxygen_bond_angstrom": 2.066, "share_of_its_oxygens_on_Si": 0.17, "share_of_its_oxygens_on_Hf": 0.7}}, "Si_O_Si_bridges": 44, "oxygens_on_one_Si": 8, "O_O_bonds": 0}, "structure_from_the_learned_potentials": {"cell_angstrom": [10.5, 10.5, 29.0], "elements": "O O O Si O O Si Si O O O O O O Si O O Si Si O O O Si O O Si Si Si Si O O O Si Si O O O O O O O O O Si O Si O O O O O O Si Si Si O Si O Si O Si O O Si O Si Si O O O O O O O Hf Hf O O O Hf O O O Hf O Hf Hf O O O O Hf O Hf O O Hf O Hf O Hf O O Hf O Hf O O O O O O Hf O O O O Hf Hf Hf O O O O O Hf O Hf O O O Hf Hf Hf O O Hf O Hf O O O O O Zr O O O O Ga Zr O O Zr O Zr O O Zr O O O Ga O O O Zr", "tags": "01010100010011000111100111110000001010000111001100110011100000001111001121211112211112222111111121111222212212222111221122211112121121122122112111111111111111111111111", "positions_angstrom": [[1.491, 1.993, 8.808], [2.239, 3.827, 10.527], [9.067, 2.102, 5.302], [4.322, 1.513, 11.651], [9.126, 8.83, 7.46], [2.893, 3.902, 13.338], [10.117, 4.784, 8.184], [3.852, 3.66, 6.471], [1.049, 8.034, 7.526], [2.842, 7.968, 10.24], [8.272, 7.332, 5.459], [5.706, 0.946, 8.029], [7.306, 2.126, 9.808], [0.25, 10.194, 8.838], [5.2, 6.271, 7.086], [8.322, 10.027, 5.264], [3.523, 3.583, 8.031], [0.568, 0.988, 9.714], [2.225, 4.502, 12.002], [0.607, 4.658, 12.294], [6.653, 8.956, 12.214], [2.605, 4.09, 5.559], [10.39, 8.672, 8.462], [1.256, 0.466, 11.07], [9.317, 6.366, 11.726], [8.434, 2.189, 10.999], [6.049, 9.516, 10.788], [9.782, 4.847, 11.348], [1.323, 4.971, 5.933], [8.034, 4.657, 5.656], [4.728, 7.453, 6.08], [4.507, 6.543, 8.533], [7.152, 0.854, 8.78], [3.943, 8.838, 6.376], [3.627, 8.144, 12.902], [4.949, 4.838, 6.381], [10.126, 4.775, 9.772], [9.481, 3.463, 7.48], [6.614, 1.457, 5.583], [8.233, 0.871, 7.561], [0.058, 4.29, 5.194], [7.212, 10.07, 9.787], [0.449, 1.885, 13.254], [4.04, 7.942, 9.17], [1.112, 4.947, 7.561], [1.286, 8.006, 5.914], [9.772, 1.804, 10.184], [3.948, 2.086, 10.173], [4.82, 10.1, 5.949], [6.773, 6.34, 7.347], [8.669, 3.696, 11.638], [10.284, 7.756, 9.777], [9.26, 3.594, 5.862], [5.319, 1.043, 6.439], [2.806, 2.882, 9.33], [1.141, 7.596, 12.154], [1.497, 0.79, 12.638], [9.29, 6.03, 7.544], [9.034, 8.709, 5.835], [0.013, 8.662, 5.186], [8.076, 6.075, 6.463], [2.578, 8.879, 5.525], [1.52, 6.485, 5.436], [8.101, 0.973, 5.938], [4.965, 0.085, 11.244], [2.714, 7.42, 11.745], [10.17, 7.732, 11.394], [0.114, 7.912, 15.226], [3.565, 8.89, 7.954], [4.25, 2.17, 6.043], [3.038, 1.27, 12.602], [8.084, 1.198, 12.221], [6.774, 5.449, 23.108], [8.166, 8.782, 17.171], [4.061, 5.686, 23.208], [4.533, 8.997, 19.456], [1.379, 9.953, 13.522], [3.581, 0.976, 18.147], [0.699, 2.139, 18.207], [4.178, 1.783, 23.247], [8.086, 0.334, 23.25], [2.154, 6.276, 14.832], [7.724, 4.065, 20.182], [1.519, 0.326, 18.013], [6.329, 7.41, 15.357], [6.843, 7.376, 22.422], [1.279, 3.642, 21.639], [5.14, 7.399, 23.641], [10.359, 3.566, 23.227], [10.062, 0.971, 15.911], [4.88, 6.95, 18.806], [5.508, 1.814, 18.559], [2.117, 10.141, 16.126], [4.155, 10.492, 16.295], [8.096, 1.494, 20.908], [5.829, 0.232, 19.745], [9.436, 9.156, 23.043], [2.37, 6.713, 20.114], [3.849, 5.184, 19.333], [5.343, 9.254, 17.577], [9.078, 2.328, 19.259], [7.902, 8.134, 23.814], [8.189, 6.259, 21.277], [9.052, 5.186, 22.802], [5.569, 2.033, 21.814], [5.474, 8.561, 14.035], [2.592, 2.192, 22.166], [4.772, 5.473, 21.393], [0.982, 10.303, 19.849], [2.207, 5.098, 22.645], [2.856, 0.075, 23.407], [8.361, 9.09, 21.333], [6.264, 3.954, 21.66], [3.718, 2.0, 15.316], [3.315, 9.633, 21.059], [2.159, 4.07, 19.863], [10.135, 6.846, 23.288], [4.051, 9.013, 22.877], [6.518, 7.562, 17.378], [9.986, 2.573, 14.835], [4.509, 3.733, 23.722], [5.37, 0.094, 23.368], [7.897, 3.373, 22.706], [7.511, 5.678, 17.582], [7.536, 7.632, 19.211], [8.977, 9.07, 19.184], [8.909, 0.474, 18.667], [9.263, 1.878, 22.584], [9.902, 4.242, 18.65], [0.084, 0.428, 23.195], [9.209, 4.561, 15.422], [8.663, 5.717, 19.426], [6.706, 0.193, 21.742], [1.323, 7.625, 18.635], [1.111, 3.73, 15.624], [2.755, 7.426, 23.103], [1.565, 0.296, 21.674], [2.812, 8.946, 18.424], [1.171, 6.904, 21.896], [5.676, 8.847, 21.474], [0.093, 2.061, 20.991], [10.426, 5.204, 21.23], [0.713, 8.872, 22.01], [0.159, 9.131, 17.749], [5.855, 2.026, 14.546], [3.048, 4.466, 17.494], [7.833, 2.485, 14.918], [0.871, 6.095, 17.451], [5.357, 2.307, 12.62], [1.255, 3.926, 18.184], [0.392, 5.846, 15.558], [5.365, 8.327, 9.993], [5.402, 10.475, 14.517], [3.194, 3.87, 15.316], [10.161, 7.4, 19.728], [7.414, 4.023, 16.378], [3.937, 8.601, 15.376], [5.094, 3.603, 19.493], [9.473, 9.545, 15.871], [8.134, 9.633, 14.451], [5.569, 3.945, 15.488], [7.461, 2.755, 17.95], [8.238, 9.961, 12.691], [9.534, 9.082, 11.881], [3.055, 5.868, 11.756], [5.74, 1.348, 16.667], [2.089, 8.463, 14.592]]}, "structure_after_r2SCAN": {"cell_angstrom": [10.5, 10.5, 29.0], "elements": "O O O Si O O Si Si O O O O O O Si O O Si Si O O O Si O O Si Si Si Si O O O Si Si O O O O O O O O O Si O Si O O O O O O Si Si Si O Si O Si O Si O O Si O Si Si O O O O O O O Hf Hf O O O Hf O O O Hf O Hf Hf O O O O Hf O Hf O O Hf O Hf O Hf O O Hf O Hf O O O O O O Hf O O O O Hf Hf Hf O O O O O Hf O Hf O O O Hf Hf Hf O O Hf O Hf O O O O O Zr O O O O Ga Zr O O Zr O Zr O O Zr O O O Ga O O O Zr", "tags": "01010100010011000111100111110000001010000111001100110011100000001111001121211112211112222111111121111222212212222111221122211112121121122122112111111111111111111111111", "positions_angstrom": [[1.491, 1.993, 8.808], [2.179, 3.867, 10.47], [9.067, 2.102, 5.302], [4.308, 1.497, 11.656], [9.126, 8.83, 7.46], [2.887, 3.873, 13.237], [10.117, 4.784, 8.184], [3.852, 3.66, 6.471], [1.049, 8.034, 7.526], [2.769, 7.95, 10.159], [8.272, 7.332, 5.459], [5.706, 0.946, 8.029], [7.286, 2.146, 9.774], [0.234, 10.191, 8.848], [5.2, 6.271, 7.086], [8.322, 10.027, 5.264], [3.523, 3.583, 8.031], [0.548, 1.005, 9.695], [2.192, 4.52, 11.951], [0.577, 4.7, 12.274], [6.671, 8.956, 12.151], [2.605, 4.09, 5.559], [10.39, 8.672, 8.462], [1.268, 0.513, 11.034], [9.251, 6.386, 11.707], [8.407, 2.231, 10.963], [6.042, 9.516, 10.744], [9.745, 4.878, 11.334], [1.323, 4.971, 5.933], [8.034, 4.657, 5.656], [4.728, 7.453, 6.08], [4.507, 6.543, 8.533], [7.152, 0.854, 8.78], [3.943, 8.838, 6.376], [3.548, 8.218, 12.765], [4.949, 4.838, 6.381], [10.113, 4.787, 9.769], [9.481, 3.463, 7.48], [6.614, 1.457, 5.583], [8.233, 0.871, 7.561], [0.058, 4.29, 5.194], [7.218, 10.056, 9.755], [0.499, 1.968, 13.189], [4.017, 7.933, 9.156], [1.112, 4.947, 7.561], [1.286, 8.006, 5.914], [9.749, 1.816, 10.17], [3.899, 2.112, 10.209], [4.82, 10.1, 5.949], [6.773, 6.34, 7.347], [8.631, 3.73, 11.605], [10.26, 7.706, 9.728], [9.26, 3.594, 5.862], [5.319, 1.043, 6.439], [2.787, 2.895, 9.322], [1.074, 7.598, 12.089], [1.48, 0.798, 12.605], [9.29, 6.03, 7.544], [9.034, 8.709, 5.835], [0.013, 8.662, 5.186], [8.076, 6.075, 6.463], [2.578, 8.879, 5.525], [1.52, 6.485, 5.436], [8.101, 0.973, 5.938], [4.974, 0.098, 11.184], [2.637, 7.425, 11.665], [10.108, 7.736, 11.335], [0.126, 7.935, 15.143], [3.565, 8.89, 7.954], [4.25, 2.17, 6.043], [3.058, 1.143, 12.625], [8.023, 1.253, 12.182], [6.729, 5.604, 22.842], [8.204, 8.854, 16.956], [4.017, 5.842, 22.942], [4.504, 9.098, 19.231], [1.163, 9.963, 13.432], [3.546, 1.134, 17.866], [0.691, 2.327, 18.049], [4.133, 1.939, 22.981], [8.041, 0.49, 22.984], [2.163, 6.374, 14.581], [7.726, 4.206, 19.939], [1.448, 0.51, 17.708], [6.372, 7.441, 15.143], [6.798, 7.532, 22.156], [1.235, 3.798, 21.373], [5.095, 7.554, 23.375], [10.315, 3.722, 22.961], [10.304, 1.04, 15.903], [4.868, 7.055, 18.555], [5.447, 1.951, 18.32], [2.139, 10.19, 15.869], [4.167, 10.511, 16.121], [8.058, 1.632, 20.642], [5.75, 0.387, 19.497], [9.391, 9.312, 22.777], [2.384, 6.926, 19.895], [3.848, 5.306, 19.087], [5.374, 9.347, 17.389], [9.076, 2.457, 19.009], [7.857, 8.29, 23.548], [8.144, 6.414, 21.011], [9.007, 5.341, 22.536], [5.524, 2.188, 21.548], [5.408, 8.534, 13.877], [2.547, 2.348, 21.9], [4.727, 5.629, 21.127], [1.001, 10.513, 19.565], [2.163, 5.254, 22.379], [2.812, 0.231, 23.141], [8.316, 9.245, 21.067], [6.219, 4.11, 21.394], [3.794, 2.0, 15.168], [3.271, 9.784, 20.8], [2.1, 4.286, 19.578], [10.09, 7.001, 23.022], [4.006, 9.168, 22.611], [6.526, 7.664, 17.171], [10.11, 2.634, 14.802], [4.464, 3.889, 23.456], [5.325, 0.249, 23.102], [7.852, 3.529, 22.44], [7.505, 5.799, 17.359], [7.496, 7.768, 18.997], [8.956, 9.19, 18.957], [8.917, 0.594, 18.414], [9.218, 2.033, 22.318], [9.82, 4.384, 18.286], [0.039, 0.584, 22.929], [9.295, 4.642, 15.191], [8.653, 5.838, 19.19], [6.661, 0.349, 21.476], [1.354, 7.761, 18.388], [1.2, 3.806, 15.62], [2.71, 7.582, 22.837], [1.52, 0.452, 21.408], [2.824, 9.092, 18.142], [1.127, 7.059, 21.63], [5.632, 9.003, 21.208], [0.042, 2.228, 20.732], [10.369, 5.348, 20.943], [0.669, 9.028, 21.744], [0.178, 9.254, 17.553], [6.037, 1.949, 14.447], [3.24, 4.518, 17.242], [7.987, 2.498, 14.86], [1.052, 6.135, 17.272], [5.36, 2.299, 12.586], [1.241, 4.103, 17.862], [0.458, 5.898, 15.363], [5.325, 8.316, 10.003], [5.422, 10.443, 14.36], [3.386, 3.856, 15.194], [10.166, 7.536, 19.463], [7.493, 4.143, 16.182], [3.937, 8.583, 15.252], [5.093, 3.739, 19.317], [9.556, 9.635, 15.722], [8.214, 9.87, 14.354], [5.661, 3.939, 15.288], [7.415, 2.877, 17.734], [8.233, 10.009, 12.585], [9.481, 9.113, 11.733], [3.023, 5.887, 11.706], [5.802, 1.342, 16.477], [2.078, 8.532, 14.462]]}, "run_times": ["melt and quench of 2 cells with the learned potential PET-MAD, 64 runs (167 atoms): 3,161 to 8,061 s each on 4 vCPUs (AMD EPYC).", "r²SCAN relaxation, 128 runs (167 atoms): 102 to 1,540 s each on 16 vCPUs (AMD EPYC, Intel Xeon).", "HSE06 single point, 4 runs (167 atoms): 429 to 644 s each on 16 vCPUs (AMD EPYC)."]}